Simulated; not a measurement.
{"formula": "InGaSeS2", "space_group": "Cmc2_1", "property": "phonon spectrum", "method": {"name": "harmonic phonons by finite displacements in r²SCAN+rVV10", "program": "The DFT code for the forces and phonopy 4.13 for the dynamical matrices, with our own scripts for the force constants, their interpolation and the sums", "known_error": "In our tests of r²SCAN on insulators without moments, the highest optical frequency at Γ, without any longitudinal shift, was typically 1.3% from the measured one (91 crystals) and the entropy at 298 K 1.2% (62), with nine in ten within about 6 and 4%, but one soft polar mode was 30% too low. Those tests had phonopy's usual interpolation, and not this one, which hasn't been tested against measurement. It's least sure for the softest sound waves, which it can make too stiff or too soft, and so for the displacements, above all in layers, chains or molecules."}, "notes": ["The force constants are from frozen waves at 6 distinct wavevectors, on a superlattice that is at least 7 Å across.", "The LO–TO splitting is from Born charges and ε∞ found by perturbation theory with r²SCAN.", "The optical frequencies at Γ are without the shift of the longitudinal modes.", "The sums over the modes are given whether or not the crystal survives to each temperature, and leave out anharmonicity and thermal expansion.", "An instability between the calculated wavevectors could be missed, as could a weak one to a uniform strain.", "The Debye temperature is that of a Debye spectrum with the same mean frequency, and can lie far from the usual one, which rests on the sound waves.", "Wavevectors q are in the reciprocal axes of the conventional cell. After ≡ comes the shortest equivalent one.", "The remaining notes are on the crystal's structure and ground state.", "The gap in r²SCAN+rVV10 is typically 20 to 30% too narrow, by our tests."], "caution": "Some of these results are doubtful; see the notes after them.", "structure": {"cell": {"a": 3.846, "b": 19.529, "c": 6.216}, "sites": [["In", "4a", 0, 0.1689, 0], ["Ga", "4a", 0, 0.3827, 0.0529], ["Se", "4a", 0, 0.0609, 0.7096], ["S", "4a", 0, 0.2794, 0.2396], ["S", "4a", 0, 0.3914, 0.6948]], "relaxed_in": "r²SCAN+rVV10", "starting_structure": "a calculated one, made by putting other elements into a structure from the Materials Project or the Crystallography Open Database and relaxing it with the learned potential PET-OMat"}, "values": {"has_imaginary_modes": false, "highest_frequency_cm-1": 413, "optical_frequencies_at_gamma_cm-1": [39, 54, 66, 76, 84, 93, 97, 119, 135, 149, 157, 163, 174, 215, 224, 227, 228, 234, 249, 252, 255, 257, 280, 332, 342, 382, 385], "highest_longitudinal_frequency_at_gamma_cm-1": 413, "frequencies_at_zone_boundary_cm-1": {"q = (1, 0, 0) ≡ (0, 1, 0)": [18, 22, 34, 34, 48, 67, 78, 83, 91, 94, 121, 141, 145, 158, 162, 175, 216, 227, 228, 233, 233, 245, 254, 256, 258, 279, 343, 357, 382, 388], "q = (0, 0, 1/2)": [50, 50, 53, 53, 71, 71, 75, 75, 110, 110, 132, 132, 154, 154, 171, 171, 211, 211, 227, 227, 250, 250, 255, 255, 264, 264, 335, 335, 402, 402], "q = (1, 0, 1/2) ≡ (0, 1, 1/2)": [54, 54, 55, 55, 70, 70, 74, 74, 110, 110, 131, 131, 154, 154, 171, 171, 212, 212, 227, 227, 250, 250, 255, 255, 262, 262, 338, 338, 401, 401], "q = (1/2, 1/2, 1/2)": [55, 55, 73, 73, 89, 89, 102, 102, 116, 116, 124, 124, 137, 137, 218, 218, 227, 227, 244, 244, 247, 247, 257, 257, 290, 290, 327, 327, 379, 379], "q = (1/2, 1/2, 0)": [57, 59, 78, 82, 85, 86, 109, 110, 120, 121, 134, 137, 150, 150, 201, 205, 236, 236, 239, 240, 242, 243, 255, 257, 288, 291, 318, 319, 384, 384]}, "dispersion_cm-1": {"(ζ, 0, 0)": {"ζ = 0": [0, 0, 0, 39, 53, 66, 76, 85, 93, 97, 119, 135, 149, 157, 174, 174, 215, 224, 228, 234, 241, 249, 252, 257, 280, 302, 332, 342, 382, 385], "ζ = 1/2*": [58, 58, 78, 82, 85, 86, 108, 111, 120, 121, 135, 136, 150, 151, 201, 205, 236, 236, 239, 240, 242, 243, 255, 257, 288, 290, 319, 319, 384, 384], "ζ = 1": [18, 22, 34, 34, 48, 67, 78, 83, 91, 94, 121, 141, 145, 158, 162, 175, 216, 227, 228, 233, 233, 245, 254, 256, 258, 279, 343, 357, 382, 388]}, "(0, ζ, 0)": {"ζ = 0": [0, 0, 0, 39, 54, 66, 76, 84, 93, 97, 119, 135, 150, 161, 163, 174, 215, 227, 228, 231, 234, 250, 252, 255, 257, 280, 342, 357, 382, 388], "ζ = 1/2*": [12, 14, 23, 37, 51, 67, 77, 84, 92, 96, 120, 137, 148, 159, 163, 175, 216, 227, 228, 232, 234, 247, 254, 255, 258, 279, 343, 357, 382, 388], "ζ = 1": [18, 22, 34, 34, 48, 67, 78, 83, 91, 94, 121, 141, 145, 158, 162, 175, 216, 227, 228, 233, 233, 245, 254, 256, 258, 279, 343, 357, 382, 388]}, "(0, 0, ζ)": {"ζ = 0": [0, 0, 0, 39, 53, 66, 76, 84, 93, 97, 127, 139, 149, 157, 163, 174, 224, 227, 228, 228, 242, 249, 255, 257, 262, 280, 332, 345, 385, 413], "ζ = 1/4*": [25, 31, 50, 57, 63, 73, 75, 82, 89, 100, 122, 149, 150, 154, 166, 173, 218, 219, 227, 228, 248, 250, 255, 257, 262, 271, 333, 341, 393, 409], "ζ = 1/2": [50, 50, 53, 53, 71, 71, 75, 75, 110, 110, 132, 132, 154, 154, 171, 171, 211, 211, 227, 227, 250, 250, 255, 255, 264, 264, 335, 335, 402, 402]}}, "density_of_states": {"bin_width_cm-1": 25, "percent_of_modes": [0, 3, 11, 10, 11, 9, 3, 3, 8, 15, 9, 4, 2, 5, 0, 6, 0]}, "mean_frequency_cm-1": 188, "mean_frequency_by_element_cm-1": {"In": 116, "Ga": 180, "Se": 151, "S": 247}, "debye_temperature_of_the_mean_frequency_K": 361, "widest_gap_cm-1": 22, "branch_groups": [{"branches": 26, "range_cm-1": [0, 302], "kinetic_energy_percent": {"S": 34, "Se": 23, "In": 23, "Ga": 21}}, {"branches": 2, "range_cm-1": [318, 357], "kinetic_energy_percent": {"S": 87, "Ga": 11}}, {"branches": 2, "range_cm-1": [379, 413], "kinetic_energy_percent": {"S": 76, "Ga": 22}}], "zero_point_energy_meV_per_atom": 35.0, "vibrational_free_energy_meV_per_atom": {"50 K": 34, "100 K": 30, "200 K": 12, "298 K": -17, "600 K": -148, "1000 K": -381}, "vibrational_entropy_J_per_K_mol_atoms": {"50 K": 4.0, "100 K": 11.4, "200 K": 23.8, "298 K": 32.6, "600 K": 49.3, "1000 K": 61.9}, "isochoric_heat_capacity_J_per_K_mol_atoms": {"50 K": 7.1, "100 K": 14.4, "200 K": 20.9, "298 K": 22.9, "600 K": 24.4, "1000 K": 24.8}, "isochoric_specific_heat_at_298_K_J_per_g_K": 0.35, "mean_on_site_force_constant_N_per_m": {"In": 122, "Ga": 175, "Se": 128, "S": 131}, "rms_displacement_along_one_axis_at_298_K_Å": {"In": 0.108, "Ga": 0.106, "Se": 0.102, "S": 0.104}, "rms_displacement_along_one_axis_at_0_K_Å": {"In": 0.041, "Ga": 0.045, "Se": 0.043, "S": 0.052}, "rms_displacement_by_axis_at_298_K_Å": {"In": {"a": 0.099, "b": 0.122, "c": 0.101}, "Ga": {"a": 0.096, "b": 0.126, "c": 0.093}, "Se": {"a": 0.093, "b": 0.106, "c": 0.106}, "S": {"a": 0.104, "b": 0.113, "c": 0.095}}}, "ground_state": {"method": "r²SCAN+rVV10", "program": "dft", "energy_above_hull_meV_per_atom": 0, "magnetic_order": "none"}, "notes_on_the_results": {"notes": ["For the interpolation, each force constant, apart from the dipoles' part, which is summed by Ewald's method, is shared among its pair's periodic images, with weights that fall as the seventh power of their distance, and the shares are then adjusted to meet Born and Huang's conditions of rotational invariance and zero stress. That leaves the modes at the superlattice's own wavevectors as they were calculated.", "The zone's boundary is listed only where a wave doubles the cell. The softest mode there has 37% of its kinetic energy on In, 21% on Ga, 21% on S and 20% on Se, and moves the atoms mostly along c.", "The displacements are rough, since they rest on long waves that slide layers, chains or molecules past one another.", "The dispersion's lines are in the reciprocal axes of the conventional cell, and run from Γ up to the wave that doubles the primitive cell. A point with * is interpolated, which is least sure for the lowest branches, and can make a real mode imaginary, or an imaginary one real. At ζ = 0 the longitudinal modes have their shift for that direction. On a superlattice under 10 Å across, a low mode with * can be off by half or more, as one was in our test of HfVGe."]}, "run_times": {"this_property": ["r²SCAN+rVV10 single point (10 atoms, 160 k-points): 21 s on 4 vCPUs (AMD EPYC).", "r²SCAN+rVV10 single point, 80 runs: from 9 s (10 atoms, 160 k-points) to 89 s (20 atoms, 80 k-points) on 16 vCPUs (AMD EPYC), summing to 27 min.", "r²SCAN DFPT permittivity and Born charges with their ground state (10 atoms, 60 k-points, further k-points of its own for the field's response): 18 s on 16 vCPUs (AMD EPYC).", "phonopy, phonon spectrum and thermal properties from given force constants (10 atoms): 2 s on 4 vCPUs (AMD EPYC).", "phonopy, phonon spectrum and thermal properties from given force constants (10 atoms): 15 s on 1 vCPU (Intel Xeon).", "phonopy, phonon density of states from given force constants (10 atoms): 5 s on 1 vCPU (Intel Xeon).", "phonopy, phonon dispersion from given force constants (10 atoms): 1 s on 1 vCPU (Intel Xeon).", "Together these used 7.4 vCPU-hours."]}}